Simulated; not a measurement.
{"formula": "SrCaRhGa", "space_group": "R3m", "property": "orbital make-up of the electronic states", "method": {"name": "r²SCAN+rVV10, with Löwdin's projections of the states", "program": "our DFT code", "known_error": "In our tests on 61 crystals, our DFT code and VASP agreed within 0.05 eV on a centre and 1 point on a share nine times in ten, but another choice of orbitals often changes a share by 10 to 60% of itself, and typically moves a centre by 0.1 eV, or by 0.3 for an early metal's d and 0.7 for a metal's p."}, "notes": ["Our DFT code projects the states on free atoms' orbitals, made orthogonal by Löwdin's method, and our own script averages over energy, so counts and shares are approximate.", "A shell's centre is the mean energy of the middle 80% of its filled states, over all its element's atoms, and its marks are the means around their 10% and 90% points. Its count includes its share of the bonds, so a formally empty shell has one too.", "Energies are from the Fermi level, and states are counted down to −12 eV, or −17 for Ga 4s and Ga 4p. A shell may have gaps between its marks, so its centre is a mean and needn't be a level. Weight in a distant band can pull a mark far out, and the centre too.", "Densities of states are of both spins, and are converged to about 5%, except beside narrow peaks and in dips. Those at the Fermi level are averaged over about 0.1 eV, so beside a steep edge they take in its tail.", "The rest of the states lies in shells that aren't named, such as most elements' outer s, or in no orbital, as between the atoms. Most metals' empty p shells aren't projected on, so their neighbours' counts and shares take in part of that weight.", "The empty d shells of Sr and Ca are projected on for the shares, and not for the counts.", "The d shells of Sr and Ca are wide enough to take in part of the neighbours' states, so their weight at the Fermi level can be too high."], "structure": {"cell": {"a": 4.249, "c": 23.137}, "sites": [["Sr", "3a", 0, 0, 0], ["Ca", "3a", 0, 0, 0.1739], ["Rh", "3a", 0, 0, 0.4252], ["Ga", "3a", 0, 0, 0.7594]], "relaxed_in": "r²SCAN+rVV10", "starting_structure": "a calculated one from the Alexandria database"}, "values": {"filled_shells": {"Rh 4d": {"electrons_per_atom": 8.7, "centre_eV": -2.35, "lower_mark_eV": -3.5, "upper_mark_eV": -1.4}, "Ga 4s": {"electrons_per_atom": 1.5, "centre_eV": -6.67, "lower_mark_eV": -7.6, "upper_mark_eV": -2.3}, "Ga 4p": {"electrons_per_atom": 2.5, "centre_eV": -2.6, "lower_mark_eV": -3.6, "upper_mark_eV": -0.5}}, "states_at_the_fermi_level_per_eV_per_atom": 0.68, "mean_states_per_eV_per_atom_in_ranges_from_the_fermi_level": {"−1.5 to 0 eV": 0.49, "−0.3 to 0 eV": 0.54, "0 to 0.3 eV": 0.8, "0 to 1.5 eV": 0.8}, "shares_at_the_fermi_level_percent": {"Ga 4p": 24, "Sr 4d": 22, "Rh 4d": 16, "Ca 3d": 14, "Ga 4s": 3, "the rest": 21}, "states_at_the_fermi_level_per_eV_per_atom_of_its_element": {"Sr 4d": 0.58, "Ca 3d": 0.38, "Rh 4d": 0.44, "Ga 4s": 0.07, "Ga 4p": 0.65}}, "ground_state": {"method": "r²SCAN+rVV10", "program": "our DFT code", "energy_above_hull_meV_per_atom": 60, "magnetic_order": "none"}, "notes_on_the_results": {"notes": ["Within 1.5 eV of the Fermi level the density of states, per eV and atom and averaged over about 0.1 eV, is highest (1.01) at +0.60 eV. Within 1.5 eV of the Fermi level it is lowest (0.29) at −1.00 eV."]}, "run_times": {"this_property": ["Our DFT code, r²SCAN+rVV10 single point with density of states, 2 runs (4 atoms, 10×10×10 k-mesh, 18×18×18 k-mesh for the density of states): 24 to 27 s each on 16 vCPUs (AMD EPYC).", "Of these, the runs added for the analysis of the shells (methods run: r²SCAN+rVV10) used 6.4 vCPU-minutes.", "Of these, the runs added for the analysis of the Fermi level (methods run: r²SCAN+rVV10) used 7.2 vCPU-minutes.", "A calculation may also rest on runs that weren't added for it."]}}